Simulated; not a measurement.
{"formula": "Nd3ScO6", "space_group": "R-3", "property": "refractive index and optical absorption", "method": {"name": "r²SCAN by independent particles, moved to HSE06's gap, without excitons, local fields, phonons or spin–orbit coupling", "program": "our DFT code", "known_error": "We have no test with 4f electrons held in the core, and in our tests on 54 other crystals with direct gaps over 1.2 eV, it missed the refractive index measured below the gap by 3% on average."}, "notes": ["The 4f electrons of Nd are held in the core, so every transition from or to them is missing, and the real crystal can absorb light below these onsets.", "Coordinates of k are in the reciprocal axes of the conventional cell.", "The remaining notes are on the crystal's structure and ground state.", "Nd is calculated as trivalent, with its 4f electrons held in the core, so their moment and levels are left out. Its PAW file is pslibrary's, regenerated with an added f projector that was set by agreement with VASP.", "The gap in r²SCAN is usually too narrow, but the 4f levels that are left out, above all Pr's and Tb's, can really lie inside a wide gap, and make the real one narrower still."], "structure": {"cell": {"a": 9.827, "c": 11.278}, "sites": [["Nd", "18f", 0.0406, 0.267, 0.2049], ["Sc", "3a", 0, 0, 0], ["Sc", "3b", 0, 0, 0.5], ["O", "18f", 0.0275, 0.1827, 0.8846], ["O", "18f", 0.0286, 0.2043, 0.4051]], "relaxed_in": "r²SCAN", "starting_structure": "a calculated one from the Alexandria database"}, "values": {"refractive_index_at_long_wavelengths": 1.96, "electronic_permittivity": 3.84, "refractive_index_at_589_nm": 1.99, "refractive_index_at_589_nm_by_polarisation": {"across c": 2.0, "along c": 1.99}, "birefringence_at_long_wavelengths": 0.012, "birefringence_at_589_nm": 0.012, "abbe_number": 39, "onset_of_direct_absorption_at_1_per_μm_eV": 5.95, "onset_above_band_gap_eV": 0.17, "onset_of_direct_absorption_at_10_per_μm_eV": 6.05, "direct_absorption_at_589_nm_per_μm": 0, "efficiency_of_an_ideal_solar_cell_0.5_μm_thick_by_direct_absorption_percent": 0.0}, "ground_state": {"method": "r²SCAN", "program": "our DFT code", "energy_above_hull_meV_per_atom": 19, "magnetic_order_without_4f_moments": "none"}, "notes_on_the_results": {"notes": ["Every transition is moved up by 0.99 eV, which makes the least direct gap 5.88 eV, as in HSE06. The band gap in HSE06 is 5.78 eV, and without phonons nothing is absorbed between the two.", "The transition across r²SCAN's least direct gap, at the zone-boundary point k = (0.5, 0.5, 0), is forbidden or nearly so: its Kane energy 2|p|²/m is under 0.01 eV. The first transition at that point whose mean Kane energy is 1 eV or more lies 1.04 eV higher.", "The polarisations' onsets lie close together: their spread, from where one reaches 1 per μm to where all do, is 0.04 eV.", "Up to 13 eV, the mean ε₂, smoothed by 0.1 eV, has peaks of 5.8 at 7.5 eV and 6.0 at 9.5 eV.", "The onsets share the error of HSE06's gap. In our tests on crystals other than halides to which it gave 4 to 6 eV, HSE06 missed 14 measured band gaps by 0.4 eV on average, nearly always too narrow, and 28 edges of absorption by as much, either way."]}, "run_times": {"this_property": ["Our DFT code, HSE06 single point with band energies (20 atoms, 3×3×3 k-mesh, bands at 5 k-points): 4.5 min on 16 vCPUs (Intel Xeon).", "Our DFT code, r²SCAN single point with independent-particle optics, 2 runs (20 atoms, 54 k-points): 34 s (1 k-point for the optics, 81 empty bands) and 17 min (105 empty bands, k·p interpolation between the k-points) on 4 vCPUs (Intel Xeon).", "Together these used 2.3 vCPU-hours."]}}